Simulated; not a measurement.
{"step": "Me-amd* + O* → CH3NC(CH3)NCH2* + OH*", "abbreviations": {"Me-amd": "N,N'-dimethylacetamidinate, C4H9N2"}, "face": "Co(0001)", "about": "Part of a network of reactions for the thermal atomic layer deposition of Co on itself. The slab was cut from the crystal at rev-vdW-DF2's lattice (a = 2.478, c = 4.003 Å), and is 6.0 Å thick, with its lowest 50% of atoms held. It's a magnet in rev-vdW-DF2, with up to 1.7 μB on an atom, and the learned potentials that proposed its structures take no spin. In rev-vdW-DF2's tests of this slab with Cl, CO and an adatom, a finer k-mesh than the energies' moved an energy of adsorption by up to 0.02 eV (1.2%), a wider cell (where the site was the same) by 0.01 eV (0.7%), and more held layers by 0.02 eV (0.9%), where the percentages are of those energies' mean size. r²SCAN+rVV10 makes the clean slab a stronger magnet than rev-vdW-DF2 does (1.80 μB an atom against 1.67), and can stand apart on it: counted from CH₄ and H₂, it puts a C atom 0.67 eV higher, against at most 0.13 on the pure metals without spin.", "method": "Plane-wave PAW DFT in our DFT code. rev-vdW-DF2 made the structures and vibrations, from starts that learned potentials proposed, and r²SCAN+rVV10, optB88-vdW and RPBE are single points on those structures. optB88-vdW is close kin to rev-vdW-DF2, so their agreement shows little, and RPBE has no dispersion, so it binds large fragments too weakly. A star marks what is adsorbed. Each fragment is alone in its cell on a clean face, where a film that grows is crowded and rough. Energies are electronic, with no zero-point energy unless they say so. The slab is Co64, with its lowest 32 atoms held, in a cell of 0.85 nm² by 22.5 Å, with a dipole correction. Its k-mesh is 2×2 shifted for structures and 3×3 shifted for energies, which are extrapolated from a Gaussian smearing of 0.2 eV. Each energy had a search for lower electronic states. rev-vdW-DF2's also tested for a magnet, and the other methods have spin only where it found one. Wavenumbers are with the slab held still, so by the reduced mass the stretch of a bond to one of its atoms is too low, by up to about half where that atom is much the lighter. Reactants and products are each at their lowest found, and apart, from runs that aren't among those timed here. Atoms count as bonded within 1.22 times the sum of their covalent radii plus 0.1 Å, and hollows of different stacking aren't told apart.", "search": "The learned potential PET-MAD began 18 scans and 40 guesses with the bonds half made, and refined the lowest, which it also tried at 24 other places. Another learned potential climbed from 32 copies of the lowest tops. DFT tried 4 of the lowest paths, and a lower one may exist. Moves between sites and conformers are taken to be faster than the step. One calculator jumped between all these structures, which is the likely cause of any warning on its trajectory's energy.", "known_errors": ["Against 15 barriers of small molecules on Ru, Rh, Ir and NiAl, derived from measurements (three are those of functionals that match molecular beams, one of them RPBE), the mean absolute error was 0.41 eV (46% of the mean size) in rev-vdW-DF2, 0.50 (55%) in r²SCAN+rVV10, 0.35 (39%) in optB88-vdW and 0.16 (18%) in RPBE. On average rev-vdW-DF2 put the 7 from the gas 0.56 eV (77%) too low, the 5 splittings on the surface 0.29 eV (31%) too low and the 3 recombinations 0.28 eV (22%) too high. In rev-vdW-DF2, 29 differences between them of over 0.2 eV (0.87 on average) were 58% off, and 86% had the right sign. So rev-vdW-DF2 missed our pass mark (0.2 eV and 25%, with differences under 50% off and 85% right in sign). RPBE met it. Trends between faces are barely tested. No measured case had a halogen, a precursor or a large ligand, or was on Mo or a silicide.", "A random 162 steps were searched again on PET-MAD alone, about three times as hard and from another seed. In rev-vdW-DF2 its top was over 0.1 eV lower (about 14% of a typical barrier) in 24, and that much higher in 11. Only 10 of the lower ones were converged saddles that lead to the products, and those were at most 0.5 eV lower.", "As a test of the program alone, VASP made r²SCAN+rVV10 single points on the same structures for 1099 steps of smaller fragments without spin. Its barriers differed from our DFT code's by a mean 0.004 eV (0.6% of their mean size), and by at most 0.03."], "outcome": "The top is a saddle that was converged on DFT's forces, with a negative curvature along its mode. DFT relaxations from its two sides gave the structures before and after it. Those could stop at 0.05 eV/Å, so either may be a shelf and no true minimum.", "top_above_the_reactants_eV": {"rev-vdW-DF2": 1.25, "r²SCAN+rVV10": 1.23, "optB88-vdW": 1.32, "RPBE": 1.32, "range": "0.09 eV, 7% of their mean size (0.09 eV without RPBE)"}, "reaction_energy_eV": {"rev-vdW-DF2": 0.23, "r²SCAN+rVV10": 0.25, "optB88-vdW": 0.28, "RPBE": 0.32, "range": "0.09 eV, 33% of their mean size (0.05 eV without RPBE)", "signs": "agree"}, "rates": {"about": "By transition-state theory, at kT/h over the highest in free energy of the top and the two sides, with no tunnelling, diffusion or count of equivalent paths. Where two fragments meet, a constant is per site, and is to be multiplied by both coverages. The adsorbate's atoms vibrate harmonically on a rigid slab, with imaginary modes and those under 50 cm⁻¹ raised to that, which understates the entropy of what is loosely bound.", "°C": [200, 300, 400], "forward": {"rev-vdW-DF2_zero_point_change_to_the_top_eV": -0.16, "rev-vdW-DF2_prefactor_over_the_top_at_300_°C_per_s": "8.1e+12", "log10_rate_constant_per_s": {"rev-vdW-DF2": [1.3, 3.4, 4.8], "r²SCAN+rVV10": [1.5, 3.5, 5.0], "optB88-vdW": [0.5, 2.7, 4.3], "RPBE": [0.5, 2.7, 4.3], "range": [1.0, 0.8, 0.7], "range_without_RPBE": [1.0, 0.8, 0.7]}}, "backward": {"rev-vdW-DF2_zero_point_change_to_the_top_eV": -0.1, "rev-vdW-DF2_prefactor_over_the_top_at_300_°C_per_s": "4.2e+12", "log10_rate_constant_per_s": {"rev-vdW-DF2": [3.0, 4.6, 5.8], "r²SCAN+rVV10": [3.3, 4.9, 6.1], "optB88-vdW": [2.6, 4.4, 5.6], "RPBE": [3.1, 4.7, 5.9], "range": [0.7, 0.5, 0.5], "range_without_RPBE": [0.7, 0.5, 0.5]}}}, "in_rev-vdW-DF2": {"apart": {"Me-amd*": "N to 2 Co; N to 1 Co", "O*": "O to 3 Co", "CH3NC(CH3)NCH2*": "C to 1 Co; N to 2 Co; N to 1 Co", "OH*": "O to 3 Co"}, "along_the_path": {"before": {"eV_against_the_top_on_the_structures_mesh": -1.24, "parting_C12–H14_Å": 1.1, "forming_H14–O16_Å": 3.48, "bonded": "N to 1 Co (×2); O to 3 Co"}, "top": {"eV_against_the_top_on_the_structures_mesh": 0.0, "parting_C12–H14_Å": 1.45, "forming_H14–O16_Å": 1.2, "bonded": "N to 1 Co; N to 2 Co; C to 1 Co; H to 1 Co; O to 2 Co"}, "after": {"eV_against_the_top_on_the_structures_mesh": -0.79, "parting_C12–H14_Å": 3.44, "forming_H14–O16_Å": 0.97, "bonded": "N to 1 Co; N to 2 Co; C to 1 Co; O to 3 Co"}}, "at_the_top": {"bonds_to_the_slab_Å": {"N5–Co(s)": [1.97], "N11–Co(s)": [2.02, 2.09], "C12–Co(s)": [2.24], "H14–Co(s)": [1.84], "O16–Co(s)": [1.88, 1.89]}, "own_bonds_Å": {"C1–N5": 1.46, "N5–C6": 1.31, "C6–C7": 1.5, "C6–N11": 1.38, "N11–C12": 1.46, "H14–O16": 1.2}, "bader_charge_e": -1.34, "bader_charges_e": {"C1": 0.33, "N5": -1.14, "C6": 0.99, "C7": 0.02, "N11": -1.11, "C12": 0.03, "O16": -1.03}, "work_function_eV": {"clean": 5.21, "with_it": 3.81}, "d_band_centre_of_the_bonded_atoms_when_clean_eV": -1.39, "moment_of_the_cell_μB": {"clean": 106.89, "with_it": 106.75}, "largest_move_of_a_slab_atom_Å": 0.14, "wavenumbers_cm-1": "1283i 53 62 99 115 123 140 206 218 265 302 317 364 377 432 505 532 580 617 664 809 938 1001 1015 1060 1076 1087 1113 1143 1156 1295 1350 1378 1388 1411 1419 1436 1446 1523 1531 2853 2896 2942 2946 2954 2973 3008 3063", "structure_Å": "C1 0.00 0.00 2.93; H2 0.64 0.14 3.81; H3 -1.02 -0.27 3.25; H4 0.40 -0.85 2.36; N5 -0.01 1.18 2.06; C6 -0.16 2.37 2.57; C7 -0.39 2.62 4.03; H8 -0.72 1.72 4.55; H9 -1.14 3.41 4.17; H10 0.54 2.98 4.52; N11 -0.12 3.44 1.70; C12 -0.25 4.80 2.22; H13 0.36 4.95 3.13; H14 0.71 5.78 1.77; H15 -1.29 5.07 2.47; O16 1.63 6.44 1.37; Co(s) 0.02 1.11 0.09; Co(s) -1.23 3.32 0.03; Co(s) 1.22 3.31 0.10; Co(s) -0.06 5.55 0.11; Co(s) 1.25 7.73 0.05; Co(s) 2.56 5.46 0.05"}}, "run_times": ["a search for a fragment's poses with the learned potential PET-MAD (79 atoms): 673 s on 16 vCPUs (Intel Xeon).", "a search for a step's saddles with the learned potential PET-MAD (80 atoms): 1,395 s on 16 vCPUs (AMD EPYC).", "rev-vdW-DF2 search for a saddle and its ends in our DFT code, with the learned potential PET-MAD choosing the steps, 2 runs (80 atoms): 1,371 to 1,449 s each on 16 vCPUs (AMD EPYC, Intel Xeon).", "rev-vdW-DF2 relaxation of a slab in our DFT code (64 atoms): 82 s on 16 vCPUs (Intel Xeon).", "rev-vdW-DF2 single point on a slab in our DFT code, with a search for lower electronic states, 3 runs (64 to 80 atoms): 138 to 294 s each on 16 vCPUs (Intel Xeon).", "r²SCAN+rVV10 single point on a slab in our DFT code, with a search for lower electronic states, 2 runs (64 to 80 atoms): 241 to 267 s each on 16 vCPUs (AMD EPYC).", "optB88-vdW single point on a slab in our DFT code, with a search for lower electronic states, 2 runs (64 to 80 atoms): 185 to 277 s each on 16 vCPUs (AMD EPYC, Intel Xeon).", "RPBE single point on a slab in our DFT code, with a search for lower electronic states, 2 runs (64 to 80 atoms): 124 to 150 s each on 16 vCPUs (AMD EPYC).", "searches for saddles and their ends with a learned potential, and not DFT (80 atoms): 27 s on one shared H100.", "rev-vdW-DF2 force constants of an adsorbate by finite differences in our DFT code, 3 runs (80 atoms): 491 to 1,621 s each on 16 vCPUs (AMD EPYC, Intel Xeon)."]}